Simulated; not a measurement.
{"formula": "Ba2ScTeO6", "space_group": "Fm-3m", "property": "plasma frequency and Fermi velocity", "method": {"name": "r²SCAN", "program": "The DFT code and BoltzTraP2 26.3.1", "known_error": "In our tests on 28 metals, its plasma frequencies missed the measured ones by 13% in the median and were mostly too high, most of all in the magnets Fe and FeSn, at 1.7 and 2.6 times the measured."}, "notes": ["BoltzTraP2 interpolated the bands from 56 irreducible k-points. The sums over the Fermi surface are at 300 K, without spin–orbit coupling. The plasma frequency is Drude's, unscreened. All electrons are taken to have one mean free path λ, which isn't calculated. Correlations that make electrons heavier are left out."], "caution": "The crystal's structure or ground state is in some doubt; see the notes after the results.", "values": {"plasma_frequency_eV": 2.42, "rms_fermi_velocity_1e5_m_per_s": 3.37, "resistivity_times_mean_free_path_1e-16_ohm_m2": 28.7}, "structure": {"cell": {"a": 8.328}, "sites": [["Ba", "8c", 0.25, 0.25, 0.25], ["Sc", "4a", 0, 0, 0], ["Te", "4b", 0.5, 0.5, 0.5], ["O", "24e", 0.253, 0, 0]], "relaxed_in": "r²SCAN", "starting_structure": "a calculated one from the Open Quantum Materials Database"}, "ground_state": {"method": "r²SCAN", "program": "dft", "energy_above_hull_meV_per_atom": 93, "magnetic_order": "none", "kind_of_order_is_decided_in_this_method": false}, "notes_on_the_results": {"notes": ["On their own k-mesh, these sums have 0.28 states per eV and atom at the Fermi level.", "The remaining notes are on the crystal's structure and ground state.", "The magnetic order is undecided, since the lowest states are too close to rank with confidence.", "By the formula's charges, its Te has a partly filled s shell, so in the real crystal those ions may split into two valences and open a gap. In our tests BaBiO₃, SrBiO₃ and BiO₂ were metals with one Bi site, but had gaps in lower forms with two."]}, "run_times": {"this_property": ["r²SCAN single point with band energies, 2 runs (10 atoms, 7×7×7 k-mesh): 9 s (bands at 29 k-points) and 11 s (bands at 56 k-points) on 4 vCPUs (AMD EPYC).", "r²SCAN single point with band energies (10 atoms, 7×7×7 k-mesh, bands at 320 k-points): 9 s on 16 vCPUs (AMD EPYC).", "BoltzTraP2, band interpolation and Boltzmann transport, 2 runs (10 atoms, 1 band): 2 s (29 irreducible k-points) and 2 s (56 irreducible k-points) on 4 vCPUs (AMD EPYC).", "Together these used 4.0 vCPU-minutes."]}}